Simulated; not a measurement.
{"formula": "Ca3BN3", "space_group": "P4/mmm", "property": "point defect", "of": {"defect": "La on Ca's site", "site": ["Ca", "1a", 0, 0, 0]}, "method": {"name": "HSE06 supercell at one k-point, with the atoms held where r²SCAN left them after a search in PBEsol, and corrected for its size", "program": "VASP 6.6.1, with our DFT code for the band gap and the permittivities, and pydefect 0.10.1 for the correction", "known_error": "Twenty donors' levels were 0.13 eV from measured ones on average, but the eight deeper than 0.1 eV were 0.3 off and the worst 1.2."}, "notes": ["Charges from +1 to −1 were calculated, in a supercell of 56 atoms whose images lie 10.0 Å apart. There, at one mean-value k-point, away from Γ, VASP relaxed twelve defect structures with PBEsol, and then, with r²SCAN, the best at each charge that the defect held. A relaxation stops, often at its first step in the second functional, once it is predicted to gain under 4 meV more in the first or 8 meV in the second, and that gain is counted. One that runs out of steps may have up to 50 meV left. The size correction (after Kumagai and Oba) uses a static permittivity of 14.7 to 16.2 by axis. Of two sites it is on the one that is lowest at a charge of +1, by 0.35 eV in PBEsol. Its other charges were started only there, and on another site its levels may differ.", "Where La has a partly filled d or f shell, its levels are less sure, since its structures and spins come from semilocal functionals, and a hybrid too can misplace such a shell.", "Only the nearest neighbours are listed, so longer bonds may be left out."], "caution": "Some of these results are doubtful; see the notes after them.", "structure": {"cell": {"a": 3.548, "c": 8.108}, "sites": [["Ca", "1a", 0, 0, 0], ["Ca", "2h", 0.5, 0.5, 0.2771], ["B", "1b", 0, 0, 0.5], ["N", "1c", 0.5, 0.5, 0], ["N", "2g", 0, 0, 0.334]], "relaxed_in": "r²SCAN", "starting_structure": "a measured one from the Crystallography Open Database"}, "values": {"host_band_gap_eV": 1.33, "stable_charges": [1, 0], "further_charges_may_be_stable": true, "transition_levels": [{"charges": "+1/0", "above_valence_band_eV": null, "below_conduction_band_eV": null}]}, "ground_state": {"method": "r²SCAN", "program": "our DFT code", "energy_above_hull_meV_per_atom": 0, "magnetic_order": "none"}, "notes_on_the_results": {"notes": ["VASP then ran HSE06 on three of the defect's structures and on the perfect cell, with the atoms held. Those are the states that were stable in r²SCAN or might become so, with any other spin that lay lowest in PBEsol but that neither of the two could hold, and the hybrid hasn't tested any other charge. The valence-band top is the perfect cell's highest level, moved by r²SCAN's step from its k-point to the true top, and the gap of 1.3 eV is HSE06's by our DFT code.", "As the Fermi level rises through the gap, the defect's charge goes from +1 to 0. (+1/0) isn't settled: at a charge of 0, not every starting structure settled in the search for a distortion that traps its electron. It isn't known whether the defect can turn negative.", "Counting from the valence-band top, the study from r²SCAN's energies, in the same gap, has (+1/0) not settled.", "At a charge of +1, it has 6 N at 2.49 to 2.72 Å, where Ca had 6 N at 2.51 to 2.71 Å.", "These further numbers aren't settled. By HSE06's own states, at +1, 0 and −1, (+1/0) lies 0.22 eV inside the conduction band. The energy of so spread an electron depends on the cell. At its one k-point, the perfect crystal's lowest empty level lies 0.63 eV above the conduction-band bottom, and the electron gains up to 0.16 eV by exchange with itself.", "The remaining notes are on the crystal's structure and ground state.", "At its size, the gap in r²SCAN is typically 20 to 40% too narrow, by our tests, and can be under half the real one."]}, "run_times": {"this_property": ["Our DFT code, r²SCAN single point (7 atoms, 100 k-points): 6 s on 4 vCPUs (AMD EPYC).", "Our DFT code, HSE06 single point (7 atoms, 144 k-points): 15 s on 16 vCPUs (AMD EPYC).", "Our DFT code, r²SCAN single point with band energies (7 atoms, 216 k-points, bands at 4 k-points): 6 s on 4 vCPUs (AMD EPYC).", "Our DFT code, r²SCAN DFPT Γ-point phonons, permittivity and Born charges with their ground state (7 atoms, 216 k-points, further k-points of its own for the field's response): 26 s on 16 vCPUs (AMD EPYC).", "pydefect, finite-size charge corrections, 13 runs: 2 to 3 s each on 4 vCPUs (AMD EPYC), summing to 36 s.", "Its runs, timed or not, include those on the perfect crystal, and the semilocal search for the defect's structures."]}}